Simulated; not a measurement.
{"property": "local vibrational modes of a defect", "host": "germanium", "formula": "Ge", "defect": "P on a site of Ge paired with S on a site of Ge", "symbol": "P_Ge–S_Ge", "charge": "+1", "space_group_of_the_host": "Fd-3m", "series": ["Local modes of P on a site of Ge paired with another defect, in germanium", "Local modes of P_Ge–S_Ge in germanium, by charge", "Local modes of P_Ge–S_Ge(+1) across hosts"], "method": "Every value is calculated by DFT, and not measured, in the plane-wave PAW program VASP 6.6.1, and is in the meta-GGA r²SCAN unless it's under another method's name. The cell has 64 sites, on the measured lattice (at 298 K, doi:10.1107/S0021889875010965), with a shifted 2×2×2 k-mesh, a cutoff of 500 eV and the PAW files Ge_d, P_GW and S_GW. Its charge has a uniform background, and its forces no correction for that. Each run began with a rough one in PBEsol, from neutral atoms, whose mismatch in charge can set off a BRMIX warning there. The form and spin that it starts from were the lowest at this charge in HSE06, in a search of many sites, shapes and spins in our DFT code, on an earlier build, in which this charge is stable for some Fermi levels. That leaves out states whose carrier spreads into the host's bands. Such a search misses a lower form in about 4% of cases. r²SCAN relaxed that start, and moved each light atom (P#1 and S#2) by ±0.02 Å along three axes. The other force constants began as the perfect supercell's in r²SCAN, with guessed springs for new bonds. Those that a local mode needs were then calculated, by further moves along it, until at least 95% of it lay along calculated moves. That analysis is by our own code. To compare methods, r²SCAN, the screened hybrid HSE06 and the GGAs PBEsol and RPBE were each set to relax the defect in a cell of 64 sites with one k-point, and to move it there along the highest of those modes, up to three (only the highest of a degenerate set), allowing for a small change in their shape. All keep that one lattice. Each method's own would change its values. There is no dispersion term, spin–orbit coupling, temperature or zero-point expansion of the lattice.", "lab_check": "For modes of heavier atoms, r²SCAN passed a check against 45 measured lines in semiconductors, with none in an oxide. It found no mode for one. Its harmonic values of the rest were 2.0% off on average and 9% at worst, and its changes between defects in one host were 8% off, with the right sign in 269 of the 270 that were over 3%. HSE06 was about 2% off, and PBEsol and RPBE 3 to 4% too low. Over both H and heavier atoms, 45 isotope shifts were 4.6% off. Most of the measured lines were read in abstracts, reviews and tables, and no mode in a gap of the host's bands was among them.", "known_error": "No larger cell was tried in this host. In silicon, a cell of this size with this k-mesh mostly gave wavenumbers up to 3% lower than one of 216 sites, and another structure for H beside Pt or Ag. Harder PAW files at 950 eV changed 115 defects' modes by 0.5% on average and 7% at most. Moving every atom changed three defects' by at most 0.2%. A mode near a band's edge can count as local in one cell and not in another, and one can be missed if it's weakly localised, above all in a gap, or if it lies mostly on a displaced neighbour. Under 1,000 cm⁻¹ HSE06's values, which come from its forces, are now and then rough. ", "definitions": "A local mode here lies outside the perfect crystal's phonon bands (over 1% above their top, or in a gap and 2.5% clear of them), and has at least 30% of its kinetic energy on the light atoms and their neighbours. The defect's other atoms may have modes of their own, which are given apart, and only where they were calculated and lie over 2% above the bands. The point group is that of the atoms within about 3 Å of the defect, to 0.05 Å. Modes that it makes degenerate are given as one, at their mean, since the cell's shape and its k-points can split them, and can lower the point group too. Wavenumbers are harmonic unless they're called anharmonic, and are for each element's commonest isotope. Whether a mode shows in infrared absorption or Raman scattering isn't calculated. A light atom's force constants and own wavenumbers are with every other atom held, along its three principal axes, and aren't lines of a spectrum. Its quartiles are those of the wavenumbers among which its kinetic energy along that axis is shared once all atoms move. Inside the host's bands these are rough, since they rest mostly on the perfect crystal's force constants, and are no sharp lines. A small v is a vacancy.", "structure_in_r²SCAN": {"shape": "One P lies on a 4-fold site of Ge, with 3 Ge at 2.35 Å. One S lies 0.62 Å from a 4-fold site of Ge, with 3 Ge at 2.37 Å. Those two atoms are 3.15 Å apart.", "point_group": "C3v", "atoms_Å": {"P#1": "0.000 0.000 0.000", "S#2": "-1.820 -1.820 -1.820", "Ge#3": "1.375 1.376 -1.318", "Ge#4": "-1.318 1.376 1.375", "Ge#5": "1.375 -1.318 1.375", "Ge#6": "-0.088 -2.966 -2.966", "Ge#7": "-2.966 -0.087 -2.966", "Ge#8": "-2.966 -2.966 -0.087"}, "largest_force_left_eV/Å": 0.008}, "electrons_in_r²SCAN": {"net_spin_μB": 0, "least_gap_within_one_spin_at_the_k_point_eV": 0.57, "energies_of_other_net_spins_above_it_unrelaxed_with_64_sites_and_one_k_point_eV": {"2 μB": 0.8}}, "top_of_the_host's_phonon_bands_in_r²SCAN": "297 cm⁻¹, from the force constants of a perfect cell of 216 sites.", "local_modes": [{"r²SCAN_wavenumber_cm⁻¹": 357, "degeneracy": 2, "split_in_this_cell_into_cm⁻¹": [357, 357], "lies": "20% above the host's phonon bands", "shares_of_its_kinetic_energy": {"P#1": 0.74, "Ge#3": 0.08, "Ge#4": 0.08, "Ge#5": 0.08}, "by_method_with_64_sites_and_one_k_point_cm⁻¹": {"r²SCAN": 353, "HSE06": 361, "PBEsol": 338, "RPBE": 348}, "methods'_range_as_%_of_their_mean": 6.6}, {"r²SCAN_wavenumber_cm⁻¹": 311, "degeneracy": 2, "split_in_this_cell_into_cm⁻¹": [311, 311], "lies": "5% above the host's phonon bands", "shares_of_its_kinetic_energy": {"S#2": 0.64, "Ge#6": 0.07, "Ge#7": 0.07, "Ge#8": 0.07}, "isotopes_in_r²SCAN": [{"change": "³⁴S in place of ³²S at S#2", "wavenumber_cm⁻¹": 306, "shift_cm⁻¹": -5.6}], "by_method_with_64_sites_and_one_k_point_cm⁻¹": {"r²SCAN": 307, "HSE06": 318, "PBEsol": 294, "RPBE": 304}, "methods'_range_as_%_of_their_mean": 7.8}], "light_atoms_in_r²SCAN": [{"atom": "P#1", "neighbours_Å": {"Ge#5": 2.349, "Ge#3": 2.35, "Ge#4": 2.35}, "principal_axes": [{"axis": "0.34 0.47 -0.81", "force_constant_eV/Å²": 11.4, "own_wavenumber_cm⁻¹": 317, "quartiles_cm⁻¹": [280, 360, 360]}, {"axis": "0.74 -0.66 -0.08", "force_constant_eV/Å²": 11.4, "own_wavenumber_cm⁻¹": 317, "quartiles_cm⁻¹": [280, 360, 360]}, {"axis": "-0.58 -0.58 -0.58", "force_constant_eV/Å²": 6.5, "own_wavenumber_cm⁻¹": 239, "quartiles_cm⁻¹": [190, 270, 290]}]}, {"atom": "S#2", "neighbours_Å": {"Ge#6": 2.372, "Ge#7": 2.372, "Ge#8": 2.372}, "principal_axes": [{"axis": "0.56 -0.80 0.24", "force_constant_eV/Å²": 9.21, "own_wavenumber_cm⁻¹": 280, "quartiles_cm⁻¹": [270, 310, 310]}, {"axis": "0.60 0.18 -0.78", "force_constant_eV/Å²": 9.2, "own_wavenumber_cm⁻¹": 280, "quartiles_cm⁻¹": [270, 310, 310]}, {"axis": "0.58 0.58 0.58", "force_constant_eV/Å²": 2.11, "own_wavenumber_cm⁻¹": 134, "quartiles_cm⁻¹": [50, 110, 150]}]}], "bonds_by_method_with_64_sites_and_one_k_point_Å": {"mean from P#1 to Ge#5, Ge#3 and Ge#4": {"r²SCAN": 2.346, "HSE06": 2.342, "PBEsol": 2.351, "RPBE": 2.347}, "mean from S#2 to Ge#6, Ge#7 and Ge#8": {"r²SCAN": 2.381, "HSE06": 2.375, "PBEsol": 2.393, "RPBE": 2.388}}, "host_crystal": {"primitive_cell_Å": ["0.0000 2.8289 -2.8289", "-2.8285 -2.8288 0.0000", "0.0000 2.8289 2.8289"], "supercell_matrices": {"64 sites": [[2, 4, 2], [2, 0, 2], [2, 0, -2]]}}, "run_times": ["r²SCAN relaxation, force constants and local modes, in VASP, in the small cell, on a 2×2×2 k-mesh (64 atoms): 6,702 s on 32 vCPUs (AMD EPYC).", "r²SCAN relaxation and displacements, in VASP, in the small cell (64 atoms): 1,933 s on 16 vCPUs (AMD EPYC).", "HSE06 relaxation and displacements, in VASP, in the small cell (64 atoms): 2,474 s on 32 vCPUs (Intel Xeon).", "PBEsol relaxation and displacements, in VASP, in the small cell (64 atoms): 601 s on 16 vCPUs (Intel Xeon).", "RPBE relaxation and displacements, in VASP, in the small cell (64 atoms): 673 s on 16 vCPUs (Intel Xeon).", "r²SCAN single point at another spin, in VASP, in the small cell (64 atoms): 159 s on 32 vCPUs (AMD EPYC)."]}